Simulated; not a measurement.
{"formula": "ZrPtSi", "space_group": "Pnma", "property": "barrier to an atom's migration", "of": {"atom": "Pt", "mechanism": "interstitial", "path": "the easiest that leads in all three directions"}, "method": {"name": "r²SCAN in a supercell, on paths from nudged elastic bands in the learned potential PET-MAD", "program": "The DFT code, with UPET 0.3.1 and ASE 3.30 for the paths", "known_error": ""}, "notes": ["The barrier is the least energy, above the lowest form of one isolated interstitial, at which the hops that were found join into one network in three directions. The energy to make the interstitial, its binding to other defects, and zero-point motion are left out.", "The supercell has 48 atoms and repeats every 10.1 Å, with the crystal's lattice held. The interstitial is neutral, since the crystal is a metal.", "The potential's own figures and the hops' lengths come from structures that the learned potential PET-MAD relaxed and DFT didn't. The potential was trained on r²SCAN.", "The search follows a limited number of forms and hops, and can miss a lower path.", "Fixed settings of the search for hops, unless a run says otherwise: BFGS relaxes the defect's forms to 0.015 eV/Å or for 150 steps, whichever comes first. Each hop is first relaxed halfway along, in up to 5 of the roomiest ways past the atoms in between. Only hops that may bear on a barrier, and a few more, get a band, by one of those ways. Another way gets one only if its middle lies below that band's top, so a lower way can be missed. A band starts with 5 to 9 images between its ends, and has springs of 1 eV/Å² and the improved tangent. FIRE moves it to 0.3 eV/Å or for 25 steps, and then, with its top image climbing and looser limits for the others, to 0.04 eV/Å or for 80 steps. A band that passes a resting place is split there. A top image that hasn't settled is then moved on its own, by BFGS. A hop is given up if its ends relax to other places, if over 0.12 eV/Å is left on its top image, or if an atom jumps over 2.2 Å between images. In a larger cell BFGS relaxes each form and saddle to 0.01 eV/Å or for 110 steps, with a saddle kept from moving along its unstable mode, or along its band if none is found. It counts as lost there if its fastest atom's distance to one of its 4 nearest neighbours changes by over 0.3 Å. Any band still running 120 minutes into the search is stopped, and so is any relaxation at 180 minutes.", "Fixed settings of the denser bands in PET-MAD: up to 12 hops that still have no saddle, and may decide the easiest path or the barrier that was asked for, get such bands from two starts, and keep the lower. Those have 7 to 35 images between their ends, whatever number the run has set, and springs of 5 eV/Å². FIRE moves them whole for up to 250 steps, and only then do their top images climb, by BFGS. They are given up 220 minutes into the search, and in this potential the search's other two limits on time are 180 minutes longer than usual.", "Fixed settings of DFT's correction of a hop: it takes up to 10 quasi-Newton steps, which start from the potential's force constants and move no atom over 0.2 Å. They end once the next is predicted to change the energy by under 0.02 eV, or 0.06 after the last that is allowed, and that change is added. A saddle whose first forces reach 0.15 eV/Å (rms) is also tested by a step off it, if any step is left.", "The values leave out spin–orbit coupling."], "caution": "Some of these results are doubtful; see the notes after them.", "values": {"barrier_in_all_three_directions_eV": 1.66, "hops_calculated_in_DFT": [{"between": "form A and form B", "length_Å": 2.32, "direction": "in the ac plane", "saddle_above_the_lowest_form_eV": 1.55}, {"between": "form A and form B", "length_Å": 3.01, "saddle_above_the_lowest_form_eV": 1.66}, {"between": "form B and form B", "length_Å": 3.42, "saddle_above_the_lowest_form_eV": 1.66}, {"between": "form A and form A", "length_Å": 3.35, "saddle_above_the_lowest_form_eV": 1.66}, {"between": "form B and form B", "atoms_move_by_Å": [2.68, 1.79], "saddle_above_the_lowest_form_eV": 1.69}, {"between": "form A and form B", "atoms_move_by_Å": [2.22, 1.79], "saddle_above_the_lowest_form_eV": 1.69}], "neighbours_of_the_moving_atom": {"at_the_limiting_saddle": "2 Si at 2.22 to 2.59 Å and 2 Zr at 2.33 Å", "nearest_other_atom_there": "Pt at 2.64 Å", "nearest_Si_there_had_they_not_moved": "1.83 to 2.58 Å"}, "by_the_learned_potential_alone": {"barrier_in_all_three_directions_without_size_correction_eV": 1.95, "energies_along_the_limiting_hop_without_size_correction_eV": [0.03, 0.45, 1.16, 1.5, 1.96, 1.63, 1.18, 0.81, 0.64], "limiting_hop_bows_by_Å": 0.6}}, "structure": {"cell": {"a": 6.629, "b": 3.912, "c": 7.567}, "sites": [["Zr", "4c", 0.024, 0.25, 0.1781], ["Pt", "4c", 0.1453, 0.25, 0.5647], ["Si", "4c", 0.2641, 0.25, 0.8785]], "relaxed_in": "r²SCAN", "starting_structure": "a measured one from the Crystallography Open Database"}, "ground_state": {"method": "r²SCAN", "program": "dft", "energy_above_hull_meV_per_atom": 0, "magnetic_order": "none"}, "notes_on_the_results": {"notes": ["As the potential relaxes it in this supercell, without DFT, the interstitial can rest in several forms. Form A is at (0.13, 0.25, 0.86), with 1 Si at 2.19 Å, 3 Zr at 2.54 to 2.66 Å and 1 Pt at 2.59 Å (1 atom of Si has moved 1.3 Å). Form B, which is 0.61 eV higher, is at (0.11, 0.75, 0.16), with 2 Si at 2.28 to 2.51 Å, 2 Pt at 2.44 to 2.72 Å and 3 Zr at 2.47 to 2.78 Å.", "The path also needs 1 other kind of hop, with a lower saddle, which this calculation left to the potential.", "The barrier isn't corrected for the strain between the defect and its periodic copies, which is often worth 0.1 eV. The potential's correction, from a cell of 288 atoms (17.1 Å), wasn't applied, since its energies shift there against each other by up to 0.47 eV, which is more than strain would explain, so the cell's size may matter more than usual. With the larger cell's energies, the potential's own barrier would go from 1.95 to 1.61 eV. No elastic band was run there, and its forms and saddles were only relaxed again, so one of them may have turned into another.", "On the potential's interstitial and saddle, r²SCAN found forces of 0.21 eV/Å (rms). Relaxing them in r²SCAN moved atoms by up to 0.22 Å. That took 1 step for the interstitial and 3 steps for the saddle.", "Of 18 candidate hops, the potential has a finished band for 16. The search dropped 1 of the 18 beforehand, for lying over about 5 eV halfway or for sliding to another resting place. With no correction for the cell's size, it has the limiting hop's top at 1.96 eV. The lowest hops that this calculation left to the potential are one from form A to form B, of 1.55 Å in the ac plane, with its top at 0.93 eV; one from form A to form A, of 3.91 Å along b, at 2.43 eV; one from form A to form A, in which 2 atoms move, but not in step, by 2.93 and 2.93 Å, at 2.51 eV. Those with no finished band include one from form B to form B, in which 2 atoms move, by 3.64 and 1.79 Å, whose roughly relaxed middle lies at 2.74 eV.", "The easiest path, which crosses the crystal along a, takes 1.55 eV, by a calculation that rests partly on structures which only the potential relaxed.", "In the supercell the potential has 1.96 eV for the saddle that limits its own easiest path, and on the same structures, with no atom moved, a second potential, PET-OMat, has 1.58 eV."]}, "run_times": {"this_property": ["The learned potential PET-MAD, relaxations and nudged elastic bands for an interstitial's hops, then single points of the smaller cell in PET-OMat (49 atoms, at least 16 paths, minima and saddles relaxed again with 289 atoms): 2.0 h on 16 vCPUs (AMD EPYC).", "The learned potential PET-MAD, finite-difference Hessian to precondition DFT's steps, 7 runs (49 atoms): 28 to 58 s each on 4 vCPUs (AMD EPYC), summing to 5.0 min.", "r²SCAN single point, 26 runs (49 atoms, 4×4×4 k-mesh): 32 s to 3.1 min each on 16 vCPUs, summing to 36 min.", "Together these used 41 vCPU-hours."]}}